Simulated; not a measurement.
{"material": "AlN with Zn on 16.7% of the cation sites and Hf on 16.7% of the cation sites, as a (0001) film at -2% biaxial strain", "wanted": "its permittivity, stiffness and piezoelectric constants", "series": ["AlN with 8 X on cation sites and 8 Hf on cation sites, in a cell of 48 formula units, as a film at -2% strain: the element X changes", "AlN with 8 Zn on cation sites and 8 X on cation sites, in a cell of 48 formula units, as a film at -2% strain: the element X changes", "AlN with n Zn on cation sites and n Hf on cation sites, in a cell of 48 formula units, as a film at -2% strain: the number n changes", "AlN with 8 Zn on cation sites and 8 Hf on cation sites, in a cell of 48 formula units, as a film: the strain changes"], "method": "Plane-wave PAW DFT in our DFT code, at 0 K, in a neutral periodic cell of 48 formula units, Al32Zn8Hf8N48, with a smooth cutoff centred at 570 eV (510 in HSE06). Structures were searched with the learned potential PET-MAD, and relaxed on the forces of r²SCAN+rVV10. The cations are in one fixed quasi-random arrangement. The film is a bulk cell with no surfaces, whose plane is held at this strain from the same composition's stress-free wurtzite phase (positive is tensile). Its height is free. Values in r²SCAN, PBEsol and LDA are each relaxed again in that functional, on its own lattice. Gaps are between the last filled and the first empty level on four k-points that include Γ, after a search for lower electronic states, and HSE06's are on the r²SCAN+rVV10 structures. Optical permittivities and Born charges are by perturbation theory, on k-points that our DFT code refines. The ions' harmonic response, the stiffness and the Berry phases are by finite differences on the k-point (¼, ¼, ¼).", "definitions": "Permittivities are relative and at fixed strain, stiffnesses are at fixed field, and piezoelectric constants are the proper ones. All are those of one domain, with no part from moving walls, hopping defects or a change of phase. Axis 3 is c, from a cation to the anion that it bonds along c, and the tensors are averaged about it. d33f = e33/C33 and e31f = e31 − e33·C13/C33 are a clamped film's, kt² = e33²/(e33² + ε₀·ε33·C33), and the sound speed is the longitudinal one at open circuit. Stiffnesses are the slopes of the stress in the strained state, and C13 is that of σ3. The effective polar frequency is that at which one vibration with all the Born charges' strength would give the ions' part of the permittivity. The shifts are means along axis 3, for a field or a strain along it, and linearity is tested only there. Coordinations are Hoppe's effective ones.", "known_errors": ["Mean errors of r²SCAN+rVV10 against measurements at room temperature, with marks that were set beforehand: undoped wurtzites' stiffness, 5% on 15 values (mark 10%); undoped wurtzites' piezoelectric constants, 17% on 6 values (mark 20%); undoped wurtzites' static permittivity, 8% on 5 values (mark 15%); AlScN's stiffness, 5% on 14 values (mark 10%) and 8% on 6 changes with doping (mark 50%); AlScN's piezoelectric constants e, 10% on 11 values (mark 20%) and 22% on 2 changes with doping (mark 50%); AlScN's piezoelectric constants d, 13% on 7 values (mark 30%); d33 in wurtzite alloys other than AlScN, 57% on 4 values (mark 30%), which misses; their gain in d33, 37% on 6 changes with doping (mark 50%); AlN alloys' coupling, 36% on 7 values (mark 30%) and 65% on 2 changes with doping (mark 50%), which misses; AlN alloys' sound speed, 6% on 5 values (mark 7%) and 20% on 3 changes with doping (mark 50%); AlN alloys' static permittivity, 19% on 8 values (mark 20%); wurtzites' optical permittivity, 12% on 11 values (mark 10%) and 37% on 5 changes with doping (mark 50%), which misses.", "For AlN and its alloys alone, the sizes were off by these amounts: static permittivity −35 to +15% (9 values); constants e −13 to +24% (14 values); constants d −22 to +28% (9 values); coupling −4 to +94% (7 values); stiffness −16 to +14% (19 values); optical permittivity −6 to −3% (3 values).", "Most alloys' measured values are films' or resonators', and laboratories differ by up to about half, so that error may not all be the method's. Strained films, GaN's piezoelectric constants and hosts other than AlN, GaN and ZnO weren't checked against measurements.", "Against denser k-meshes, in three alloys, the semilocal permittivities, stiffnesses and e33 moved by 0.2% at most, and the shears' e by under 2%.", "In 8 polar cells VASP, along our DFT code's patterns of shifts, differed on average by 12.6% in the ions' part of ε33, 1.2% in e33 and 0.3% in C33.", "In 12 nitride alloys, the standard deviation between two or three quasi-random arrangements was 0 to 8% in e33, 1 to 12% in d33f and 0 to 5% in ε33."], "phases": {"wurtzite": {"static_permittivity_33": {"r²SCAN+rVV10": 11.97, "r²SCAN": 11.99, "PBEsol": 12.8, "LDA": 12.59}, "static_permittivity_11": {"r²SCAN+rVV10": 9.29, "r²SCAN": 9.29, "PBEsol": 9.92, "LDA": 9.74}, "optical_permittivity_33": {"r²SCAN+rVV10": 5.29, "r²SCAN": 5.26, "PBEsol": 5.82, "LDA": 5.75}, "optical_permittivity_11": {"r²SCAN+rVV10": 5.06, "r²SCAN": 5.03, "PBEsol": 5.54, "LDA": 5.49}, "e33_C_per_m2": {"r²SCAN+rVV10": 1.62, "r²SCAN": 1.54, "PBEsol": 1.7, "LDA": 1.81}, "e31_C_per_m2": {"r²SCAN+rVV10": -0.74, "r²SCAN": -0.72, "PBEsol": -0.75, "LDA": -0.76}, "e15_C_per_m2": {"r²SCAN+rVV10": -0.46, "r²SCAN": -0.43, "PBEsol": -0.47, "LDA": -0.5}, "d33f_pm_per_V": {"r²SCAN+rVV10": 5.18, "r²SCAN": 4.92, "PBEsol": 5.86, "LDA": 5.93}, "e31f_C_per_m2": {"r²SCAN+rVV10": -1.4, "r²SCAN": -1.34, "PBEsol": -1.48, "LDA": -1.56}, "thickness_coupling_kt2_percent": {"r²SCAN+rVV10": 7.4, "r²SCAN": 6.7, "PBEsol": 8.1, "LDA": 8.8}, "C33_GPa": {"r²SCAN+rVV10": 313, "r²SCAN": 312, "PBEsol": 290, "LDA": 305}, "C11_GPa": {"r²SCAN+rVV10": 341, "r²SCAN": 341, "PBEsol": 319, "LDA": 334}, "C12_GPa": {"r²SCAN+rVV10": 161, "r²SCAN": 158, "PBEsol": 155, "LDA": 164}, "C13_GPa": {"r²SCAN+rVV10": 128, "r²SCAN": 125, "PBEsol": 125, "LDA": 134}, "C44_GPa": {"r²SCAN+rVV10": 84, "r²SCAN": 85, "PBEsol": 76, "LDA": 79}, "sound_speed_along_c_km_per_s": {"r²SCAN+rVV10": 7.87, "r²SCAN": 7.84, "PBEsol": 7.62, "LDA": 7.75}, "gap_eV": {"r²SCAN+rVV10": 2.22, "r²SCAN": 2.25, "PBEsol": 1.85, "LDA": 1.82, "HSE06": 3.01}, "lattice_constants_A": {"r²SCAN+rVV10": [3.149, 5.144], "r²SCAN": [3.154, 5.154], "PBEsol": [3.154, 5.15], "LDA": [3.129, 5.105]}, "what_explains_them_in_r²SCAN+rVV10": {"c_over_a": 1.633, "mean_u": 0.3787, "least_and_most_buckling_of_a_column_A": [0.42, 0.72], "volume_per_cation_site_A3": 22.09, "density_g_per_cm3": 5.46, "by_element": {"Al": {"coordination": 3.9, "bond_A": 1.882, "bader_charge_e": 2.5, "born_charge_11_33_e": [2.63, 2.74], "shift_against_N_pm_per_MV_per_cm": 0.23, "shift_against_N_pm_per_percent_of_strain": 0.76}, "Zn": {"coordination": 3.9, "bond_A": 2.017, "bader_charge_e": 1.09, "born_charge_11_33_e": [1.78, 1.94], "shift_against_N_pm_per_MV_per_cm": 0.29, "shift_against_N_pm_per_percent_of_strain": 0.83}, "Hf": {"coordination": 3.9, "bond_A": 2.027, "bader_charge_e": 2.31, "born_charge_11_33_e": [3.66, 3.96], "shift_against_N_pm_per_MV_per_cm": 0.43, "shift_against_N_pm_per_percent_of_strain": 2.36}, "N": {"coordination": 3.8, "bond_A": 1.919, "bader_charge_e": -2.23, "born_charge_11_33_e": [-2.66, -2.81]}}, "mean_stress_in_the_plane_GPa": -7.5, "effective_polar_frequency_11_33_per_cm": [610, 512], "ions'_part_of_the_permittivity_33": {"linear": 6.68, "between fields of ±1 MV/cm": 6.68}, "with_the_ions_clamped": {"e33_C_per_m2": -0.71, "C33_GPa": 450}, "ions'_part_of_e33_C_per_m2": {"linear": 2.34, "between strains of ±0.5%": 2.34}}}}, "changes": {"from": "AlN with Zn on 16.7% of the cation sites and Hf on 16.7% of the cation sites, as a (0001) film at 0% biaxial strain", "the wurtzite phase's static permittivity along c": {"r²SCAN+rVV10": -0.94, "r²SCAN": -0.99, "PBEsol": -1.12, "LDA": -1.01, "methods_agree_on_the_sign": "yes"}, "the wurtzite phase's e33, in C/m²": {"r²SCAN+rVV10": -0.49, "r²SCAN": -0.49, "PBEsol": -0.52, "LDA": -0.51, "methods_agree_on_the_sign": "yes"}, "the wurtzite phase's d33 with its plane clamped, in pm/V": {"r²SCAN+rVV10": -2.77, "r²SCAN": -2.73, "PBEsol": -3.26, "LDA": -3.15, "methods_agree_on_the_sign": "yes"}, "the wurtzite phase's thickness coupling kt², in %": {"r²SCAN+rVV10": -5.4, "r²SCAN": -5.2, "PBEsol": -6.0, "LDA": -6.1, "methods_agree_on_the_sign": "yes"}, "the wurtzite phase's C33, in GPa": {"r²SCAN+rVV10": 47, "r²SCAN": 47, "PBEsol": 47, "LDA": 49, "methods_agree_on_the_sign": "yes"}}, "r²SCAN+rVV10_structure_of_the_wurtzite_phase": {"cell_A": [[9.448, 0.0, 0.0], [0.0, 10.91, 0.0], [0.0, 0.0, 10.288]], "fractional_positions": {"Al": "0.9928 0.0091 0.9978; 0.1655 0.2421 0.9995; 0.0026 0.1622 0.2484; 0.9945 0.0068 0.5006; 0.1624 0.2465 0.5029; 0.9990 0.1684 0.7485; 0.1667 0.4097 0.7485; 0.9990 0.6750 0.2610; 0.1624 0.9294 0.2496; 0.9976 0.4982 0.5151; 0.9879 0.6671 0.7478; 0.1636 0.9331 0.7521; 0.3291 0.1654 0.2542; 0.5029 0.4044 0.2501; 0.5053 0.2432 0.5006; 0.3367 0.4923 0.0000; 0.5054 0.7544 0.9896; 0.5016 0.9277 0.2544; 0.5113 0.7576 0.5070; 0.4990 0.9170 0.7469; 0.8309 0.2402 0.9917; 0.6682 0.1577 0.2546; 0.6685 0.9984 0.4996; 0.8335 0.2447 0.5063; 0.6676 0.1611 0.7410; 0.8270 0.4117 0.7464; 0.6606 0.5000 0.9897; 0.8354 0.9247 0.2542; 0.6717 0.4991 0.5117; 0.8326 0.7558 0.5061; 0.6671 0.6683 0.7512; 0.8331 0.9205 0.7493", "Zn": "0.1675 0.4061 0.2554; 0.3404 0.9989 0.0034; 0.3394 0.0078 0.4994; 0.3327 0.1618 0.7416; 0.5026 0.4111 0.7475; 0.3397 0.6685 0.7579; 0.6674 0.9918 0.9990; 0.8227 0.7615 0.9996", "Hf": "0.9983 0.4943 0.9936; 0.1567 0.7628 0.9824; 0.1728 0.7622 0.5157; 0.5015 0.2413 0.9944; 0.3321 0.6688 0.2294; 0.3381 0.4926 0.5007; 0.8369 0.4086 0.2559; 0.6699 0.6704 0.2475", "N": "0.9970 0.0027 0.1859; 0.1634 0.2391 0.1838; 0.9962 0.1691 0.4344; 0.1527 0.4149 0.4498; 0.9969 0.0056 0.6840; 0.1534 0.2529 0.6835; 0.9984 0.1727 0.9356; 0.1775 0.4086 0.9360; 0.9986 0.5149 0.1930; 0.1509 0.7618 0.1900; 0.9979 0.6641 0.4482; 0.1505 0.9241 0.4315; 0.9970 0.4990 0.7004; 0.1524 0.7590 0.7150; 0.9878 0.6626 0.9284; 0.1555 0.9370 0.9333; 0.3329 0.0004 0.2048; 0.5038 0.2417 0.1984; 0.3320 0.1850 0.4353; 0.5216 0.4107 0.4335; 0.3317 0.9848 0.6880; 0.5112 0.2430 0.6793; 0.3231 0.1686 0.9386; 0.4989 0.4207 0.9454; 0.3446 0.4880 0.1889; 0.5045 0.7663 0.1787; 0.3470 0.6734 0.4335; 0.5137 0.9113 0.4346; 0.3219 0.4985 0.6919; 0.5097 0.7514 0.6862; 0.3375 0.6613 0.9715; 0.4991 0.9074 0.9270; 0.6692 0.9988 0.1995; 0.8331 0.2376 0.1813; 0.6725 0.1646 0.4383; 0.8354 0.4153 0.4542; 0.6681 0.9973 0.6832; 0.8334 0.2487 0.6880; 0.6772 0.1638 0.9231; 0.8191 0.4073 0.9367; 0.6624 0.4918 0.1809; 0.8440 0.7595 0.2022; 0.6716 0.6642 0.4467; 0.8358 0.9174 0.4410; 0.6770 0.5068 0.6900; 0.8310 0.7532 0.6883; 0.6594 0.6609 0.9382; 0.8458 0.9233 0.9288"}}, "run_times": ["one phase's search with PET-MAD, and its r²SCAN+rVV10 relaxations in our DFT code (96 atoms): 194 s on 4 vCPUs (AMD EPYC).", "one phase's search with PET-MAD, and its r²SCAN+rVV10 relaxations in our DFT code (96 atoms): 160 s on 8 vCPUs (AMD EPYC).", "one phase's r²SCAN+rVV10 relaxations in our DFT code as a clamped film, with starts and steps from PET-MAD (96 atoms): 387 s on 8 vCPUs (Intel Xeon).", "r²SCAN+rVV10 relaxations and responses to fields and strains, for 1 phase, in our DFT code (96 atoms): 1,003 s on 16 vCPUs (Intel Xeon).", "the phases relaxed again in r²SCAN, in our DFT code, with steps from PET-MAD (96 atoms): 93 s on 8 vCPUs (Intel Xeon).", "r²SCAN relaxations and responses to fields and strains, for 1 phase, in our DFT code (96 atoms): 920 s on 16 vCPUs (Intel Xeon).", "the phases relaxed again in PBEsol, in our DFT code, with steps from PET-MAD (96 atoms): 125 s on 8 vCPUs (Intel Xeon).", "PBEsol relaxations and responses to fields and strains, for 1 phase, in our DFT code (96 atoms): 535 s on 16 vCPUs (Intel Xeon).", "the phases relaxed again in LDA, in our DFT code, with steps from PET-MAD (96 atoms): 63 s on 8 vCPUs (AMD EPYC).", "LDA relaxations and responses to fields and strains, for 1 phase, in our DFT code (96 atoms): 269 s on 16 vCPUs (AMD EPYC).", "HSE06 single points in our DFT code, with a search for lower electronic states (96 atoms): 149 s on 16 vCPUs (AMD EPYC)."]}